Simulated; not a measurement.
{"formula": "ZnF2", "space_group": "P4_2/mnm", "property": "relaxed structure and ground state", "method": {"name": "vdW-DF2", "program": "VASP 6.6.1", "in_general": "The crystal is relaxed with density functional theory in VASP, a plane-wave PAW code, using vdW-DF2, a nonlocal van der Waals functional, with spin. DFT starts from a learned potential's guess (PET-MAD or PET-OMat) where that lies near the starting structure, and from the starting structure too where the guess goes far. A few collinear magnetic orders are tried wherever a moment survives, and the relaxation keeps the starting symmetry unless such an order lowers it. All this is at 0 K, for perfectly ordered crystals, without zero-point energy, spin–orbit coupling or a Hubbard U. VASP gives the energies, forces and stresses, and our own optimiser moves the atoms and the cell, with the stress corrected for the finite cutoff."}, "values": {"volume_Å3_per_atom": 12.6, "density_g_per_cm3": 4.54, "formation_energy_eV_per_atom": -2.538, "band_gap_eV": 3.35, "least_direct_gap_eV": 3.35, "magnetic_order": "none"}, "structure": {"cell": {"a": 4.834, "c": 3.236}, "sites": [["Zn", "2a", 0, 0, 0], ["F", "4f", 0.3032, 0.3032, 0]], "relaxed_in": "vdW-DF2", "starting_structure": "a measured one from the Crystallography Open Database", "before_relaxation": {"space_group": "P4_2/mnm", "cell": {"a": 4.704, "c": 3.134}, "sites": [["Zn", "2a", 0, 0, 0], ["F", "4f", 0.3035, 0.3035, 0]]}}, "measured": ["Measured at 293 K: a = 4.704 Å and c = 3.134 Å (O'Toole and Streltsov, Acta Crystallographica B, 2001; COD 2103615). The relaxed volume is 9.0% larger. In the measured cell, the relaxed fractional coordinates put every atom within 0.01 Å of its measured place."], "notes_on_the_results": {"notes": ["Relaxed ZnF₂: space group P4_2/mnm, 6 atoms in the primitive cell, 12.60 Å³ per atom, 4.54 g/cm³", "Neighbours: Zn has 6 F (2 at 2.07 and 4 at 2.10 Å) [ZnF₆ octahedron, angles 79 to 101°]. F has 3 Zn (1 at 2.07 and 2 at 2.10 Å). The shortest Zn–Zn distance is 3.24 Å.", "Formation energy: −2.538 eV per atom, from hcp Zn (space group P6_3/mmc) and F₂ molecules.", "Magnetism: no moments survive from a start with parallel spins.", "Band gap (vdW-DF2): 3.35 eV, direct, at Γ."]}, "run_times": {"this_calculation": ["VASP, vdW-DF2 single point, 2 runs (6 atoms): 19 s (72 k-points, spin-polarised, light settings) and 20 s (250 k-points) on 16 vCPUs (AMD EPYC).", "The learned potential PET-OMat, finite-difference Hessian to precondition DFT's relaxation (6 atoms): 9 s on 4 vCPUs (AMD EPYC).", "VASP, vdW-DF2 relaxation (6 atoms, 72 k-points, 3 steps): 44 s on 16 vCPUs (AMD EPYC).", "VASP, vdW-DF2 single point with band energies (6 atoms, 175 k-points, bands at 110 k-points): 36 s on 16 vCPUs (AMD EPYC).", "Together these used 32 vCPU-minutes."]}}